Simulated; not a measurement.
{"formula": "CsLi2Br2Cl", "space_group": "Cmcm", "property": "spin–orbit splittings at the band edges", "method": {"name": "r²SCAN with spin–orbit coupling", "program": "dft", "known_error": "In our tests on 11 semiconductors with no atom heavier than tellurium, r²SCAN's split-off energies were typically 5% under the measured ones (in Carrier and Wei, arXiv:cond-mat/0403409), while its gaps are usually too narrow, and its spin splittings have had only one test against measurement (Sakano et al., arXiv:1205.3005)."}, "notes": ["The bands, and so the gap, were made self-consistent with spin–orbit coupling, with no atom moved.", "The crystal has an inversion, which with time reversal keeps every level twofold, so no band's spins are split.", "The remaining notes are on the crystal's structure and ground state.", "The gap of a halide in r²SCAN+rVV10 is typically 25 to 35% too narrow, by our tests."], "structure": {"cell": {"a": 9.946, "b": 11.532, "c": 5.955}, "sites": [["Cs", "4c", 0, 0.1721, 0.25], ["Li", "8e", 0.3482, 0, 0], ["Br", "8g", 0.2118, 0.8797, 0.25], ["Cl", "4c", 0, 0.5944, 0.25]], "relaxed_in": "r²SCAN+rVV10", "starting_structure": "a calculated one from the Alexandria database"}, "values": {"r²SCAN_gap_without_the_coupling_eV": 5.55, "r²SCAN_gap_with_the_coupling_eV": 5.47, "valence_top_at": "Γ", "conduction_bottom_at": "Γ", "valence_spin_splitting_meV": 0, "valence_spin_splitting_coefficient_α_eV_Å": 0, "conduction_spin_splitting_meV": 0, "conduction_spin_splitting_coefficient_α_eV_Å": 0}, "ground_state": {"method": "r²SCAN+rVV10", "program": "dft", "energy_above_hull_meV_per_atom": 21, "magnetic_order": "none"}, "notes_on_the_results": {"notes": ["Without the coupling, neither edge is a threefold level that lies clear of the other bands, so no split-off energy is given."]}, "run_times": {"this_property": ["r²SCAN single point, 2 runs (12 atoms): 7 s (32 k-points) and 12 s (120 k-points) on 4 vCPUs.", "r²SCAN single point with band energies (12 atoms, 32 k-points, bands at 55 k-points): 5 s on 16 vCPUs (Intel Xeon).", "r²SCAN single point with band energies, 2 runs (12 atoms, 32 k-points): 10 s (bands at 10 k-points) and 13 s (bands at 19 k-points) on 4 vCPUs.", "r²SCAN+SOC single point with band energies (12 atoms, 32 k-points, with a search for the band edges over many further k-points): 8 s on 16 vCPUs (Intel Xeon).", "Together these used 6.3 vCPU-minutes."]}}